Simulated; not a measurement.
{"formula": "CdTe", "space_group": "F-43m", "property": "the volume at which its energy is least, and the bulk modulus", "method": {"name": "AFQMC on the volume, starting from the crystal as relaxed in r²SCAN+rVV10", "program": "Our DFT code; VASP 6.6.1", "by_quantity": ["bulk modulus: AFQMC, under hydrostatic pressure; in a supercell of 8 atoms, carried to the infinite crystal by the RPA", "volume: AFQMC; in a supercell of 8 atoms, carried to the infinite crystal by the RPA"], "in_general": "Auxiliary-field quantum Monte Carlo (AFQMC), without a constraint, in a supercell of up to 168 electrons, carried to the infinite crystal by Hartree–Fock and the random-phase approximation (RPA). It takes three volumes, without vibrations. For twelve simple crystals its volumes lay 0.9% above the measurements in Goldzak et al. (2022) on average, and r²SCAN's 1.2%. Its bulk moduli missed by 2% (at most 8%), and r²SCAN's by 3%. Our DFT code does the random walk, with harder atomic datasets than a ground state's, at their own cutoff. VASP gives Hartree–Fock and the RPA. Our own scripts choose the supercells, extrapolate in the basis and the k-mesh, and add the parts.", "caveats": ["Our DFT code calculated the energy by auxiliary-field quantum Monte Carlo (AFQMC) at 31.35, 34.65 and 38.30 Å³ per atom, in a supercell of 8 atoms at one k-point, with a basis made from PBEsol's orbitals. VASP carried it to the infinite crystal by the random-phase approximation (RPA) on Hartree–Fock orbitals.", "The errors are judged from the walk's noise, and from our tests on other crystals against measurements and in larger supercells."]}, "notes": ["Our DFT code calculated the energy by auxiliary-field quantum Monte Carlo (AFQMC) at 31.35, 34.65 and 38.30 Å³ per atom, in a supercell of 8 atoms at one k-point, with a basis made from PBEsol's orbitals. VASP carried it to the infinite crystal by the random-phase approximation (RPA) on Hartree–Fock orbitals.", "The errors are judged from the walk's noise, and from our tests on other crystals against measurements and in larger supercells. The curve's shape is r²SCAN+rVV10's: the volume takes only its slope from AFQMC, and the bulk modulus its curvature too."], "values": {"volume_by_AFQMC_in_Å³_per_atom": 34.2, "correction_by_AFQMC_to_the_volume_in_%": -1.3, "bulk_modulus_by_AFQMC_in_GPa": 42}, "structure": {"cell": {"a": 6.52}, "sites": [["Cd", "4a", 0, 0, 0], ["Te", "4c", 0.25, 0.25, 0.25]], "relaxed_in": "r²SCAN+rVV10", "starting_structure": "a measured one from the Crystallography Open Database"}, "notes_on_the_results": {"notes": ["Volume by AFQMC: 34.20 ± 0.37 Å³ per atom, with the atoms at rest, which is 1.3% smaller than r²SCAN+rVV10's 34.65. That makes a = 6.492 ± 0.024 Å.", "Bulk modulus by AFQMC: 42 ± 4 GPa, at that volume. On the same path r²SCAN+rVV10 gives 42 GPa, at its own volume.", "From the smallest volume to the largest, AFQMC's energy changes by 16 meV per atom, and r²SCAN+rVV10's by −6. Of AFQMC's, Hartree–Fock gives −204, the RPA's correlation 222 and the walk −2.", "Found in the same way, and set against r²SCAN+rVV10's, the volume with Hartree–Fock alone is far over 5% larger, and with the RPA on Hartree–Fock orbitals it is about 1% smaller."], "on_the_method": {"uncertainty_of_the_calculation": {"bulk modulus": "4.0 GPa", "volume": "0.37 Å³ per atom"}}}, "run_times": {"this_calculation": ["Our DFT code, PBEsol ground state (2 atoms, 4×4×4 k-mesh): 1 s on 4 vCPUs (Intel Xeon).", "Our DFT code, r²SCAN+rVV10 relaxation in a fixed cell, 3 runs (2 atoms, 8×8×8 k-mesh, 1 step): 5 s each on 4 vCPUs (Intel Xeon), summing to 15 s.", "Our DFT code, free-projection AFQMC energy with its PBEsol orbitals, 3 runs (8 atoms, 1 k-point, 72 correlated electrons, 234 orbitals, statistical error of 0.8 meV per atom): 12 to 25 min each on 32 vCPUs, summing to 51 min."]}}